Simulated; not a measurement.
{"formula": "WFe3", "space_group": "P4/mmm", "property": "Bader charges", "method": {"name": "r²SCAN, with Bader's analysis of the density", "program": "our DFT code", "known_error": "In our tests on over 100 crystals, our DFT code's and VASP's mean charges of an element differed by 0.01 e in the median, and by about 0.3 e at most, in perchlorates, where our DFT code's match a calculation with all the electrons."}, "notes": ["Sites are numbered by element in the order of the structure's list, and are given only where an element's atoms differ by 0.05 e or more.", "A Bader charge is not an oxidation state: in a salt it's usually smaller, and in an alloy it also counts how the atoms share the space.", "Our own script averages the atoms' charges, and gives any maximum of the density on a bond between two like atoms of a non-metal or metalloid to those atoms.", "Electrons between the atoms, as in an electride, count as an atom's unless the density has a maximum there.", "The values leave out spin–orbit coupling.", "The remaining notes are on the crystal's structure and ground state.", "r²SCAN puts the magnetic metals Cr, Fe and Co too low in energy beside many of their compounds, so one that has been made can seem unstable, most of all where that element is among its competing phases.", "r²SCAN can give a metal moments that are too large, or that the real one lacks, and can choose the wrong order."], "structure": {"cell": {"a": 2.913, "c": 5.921}, "sites": [["W", "1a", 0, 0, 0], ["Fe", "1b", 0, 0, 0.5], ["Fe", "2h", 0.5, 0.5, 0.2655]], "relaxed_in": "r²SCAN", "starting_structure": "a calculated one from the Alexandria database"}, "values": {"mean_charges_e": {"W": 0.21, "Fe": -0.07}, "charges_of_unlike_sites_e": {"Fe1": 0.04, "Fe2": -0.12}, "mean_basin_volumes_Å3": {"W": 15.4, "Fe": 11.6}}, "ground_state": {"method": "r²SCAN", "program": "our DFT code", "energy_above_hull_meV_per_atom": 103, "magnetic_order": "ferromagnetic"}, "run_times": {"this_property": ["Our DFT code, r²SCAN single point with Bader charges (4 atoms, 4,096 k-points, spin-polarised): 58 s on 4 vCPUs (Intel Xeon)."]}}